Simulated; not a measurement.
{"formula": "Cu2HgSiSeS3", "space_group": "Cm", "property": "electric field gradients and quadrupole couplings", "method": {"name": "r²SCAN", "program": "dft", "known_error": "These runs use's own PAW data, which differ from the ground state's."}, "notes": ["The gradients are for atoms at rest. Vzz is the tensor's principal value of largest size. A coupling is the size of eQVzz/h, for the isotope's tabulated quadrupole moment Q (Stone, IAEA, INDC(NDS)-0833, 2021). A site's number counts its element's sites in the structure's order.", "Spin–orbit coupling is left out, which can move the gradients at and beside Hg. In our tests it moved some heavy elements' by next to nothing, and Bi's in Bi₂Se₃ by over half.", "We haven't compared a gradient at Hg with measurement, so the known error doesn't cover it.", "The remaining notes are on the crystal's structure and ground state.", "r²SCAN puts Cu's and Ag's filled d levels too high, so such a compound's gap is typically 0.6 to 1.1 eV too narrow, and can close."], "caution": "Some of these results are doubtful; see the notes after them.", "values": {"sites": {"Cu": {"Vzz_1e21_V_per_m2": 1.61, "asymmetry": 0.28, "isotope": "63Cu", "quadrupole_coupling_size_MHz": 8.54, "highest_NQR_line_MHz": 4.33}, "Hg": {"Vzz_1e21_V_per_m2": 15.8, "asymmetry": 0.56, "Vzz_axis": "at 56° to its shortest bond (to S)", "isotope": "201Hg", "quadrupole_coupling_size_MHz": 148, "highest_NQR_line_MHz": 77.9}, "Si": {"Vzz_1e21_V_per_m2": 0.65, "asymmetry": 0.68}, "Se": {"Vzz_1e21_V_per_m2": 20.0, "asymmetry": 0.95}, "S1": {"Vzz_1e21_V_per_m2": 8.49, "asymmetry": 0.87, "isotope": "33S", "quadrupole_coupling_size_MHz": 14.3, "highest_NQR_line_MHz": 7.98}, "S2": {"Vzz_1e21_V_per_m2": 8.86, "asymmetry": 0.38, "isotope": "33S", "quadrupole_coupling_size_MHz": 14.9, "highest_NQR_line_MHz": 7.61}}}, "structure": {"cell": {"a": 7.843, "b": 7.824, "c": 6.486, "beta": 126.52}, "sites": [["Cu", "4b", 0, 0.2351, 0], ["Hg", "2a", 0.4928, 0, 0.4884], ["Si", "2a", 0.9786, 0, 0.477], ["Se", "2a", 0.3418, 0, 0.7571], ["S", "2a", 0.8974, 0, 0.7409], ["S", "4b", 0.358, 0.2831, 0.2236]], "relaxed_in": "r²SCAN", "starting_structure": "a calculated one from the Open Quantum Materials Database"}, "ground_state": {"method": "r²SCAN", "program": "dft", "energy_above_hull_meV_per_atom": 30, "magnetic_order": "none"}, "notes_on_the_results": {"notes": ["Where the asymmetry is near 1, Vzz's sign and axis say little."]}, "run_times": {"this_property": ["r²SCAN single point with electric field gradients (8 atoms, 245 k-points): 78 s on 4 vCPUs (Intel Xeon)."]}}